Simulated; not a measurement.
{"formula": "RbLiTiSe3", "space_group": "C2/c", "property": "spin–orbit splittings at the band edges", "method": {"name": "r²SCAN with spin–orbit coupling", "program": "dft", "known_error": "In our tests on 11 semiconductors with no atom heavier than tellurium, r²SCAN's split-off energies were typically 5% under the measured ones (in Carrier and Wei, arXiv:cond-mat/0403409), while its gaps are usually too narrow, and its spin splittings have had only one test against measurement (Sakano et al., arXiv:1205.3005)."}, "notes": ["The bands, and so the gap, were made self-consistent with spin–orbit coupling, with no atom moved.", "The crystal has an inversion, which with time reversal keeps every level twofold, so no band's spins are split."], "caution": "The crystal's structure or ground state is in some doubt; see the notes after the results.", "values": {"r²SCAN_gap_without_the_coupling_eV": 0.97, "r²SCAN_gap_with_the_coupling_eV": 0.97, "valence_top_at": "Γ", "conduction_bottom_at": "Γ", "valence_spin_splitting_meV": 0, "valence_spin_splitting_coefficient_α_eV_Å": 0, "conduction_spin_splitting_meV": 0, "conduction_spin_splitting_coefficient_α_eV_Å": 0}, "structure": {"cell": {"a": 7.032, "b": 13.041, "c": 6.858, "beta": 99.84}, "sites": [["Rb", "4e", 0, 0.2445, 0.25], ["Li", "4e", 0, 0.9297, 0.25], ["Ti", "4e", 0, 0.5567, 0.25], ["Se", "4e", 0, 0.7348, 0.25], ["Se", "8f", 0.2395, 0.4707, 0.5067]], "relaxed_in": "r²SCAN+rVV10", "starting_structure": "a calculated one, made by putting other elements into a structure from the Materials Project or the Crystallography Open Database and relaxing it with the learned potential PET-OMat"}, "ground_state": {"method": "r²SCAN+rVV10", "program": "dft", "energy_above_hull_meV_per_atom": 17, "magnetic_order": "none"}, "notes_on_the_results": {"notes": ["Without the coupling, neither edge is a threefold level that lies clear of the other bands, so no split-off energy is given.", "The remaining notes are on the crystal's structure and ground state.", "At its size, the gap in r²SCAN+rVV10 is typically 20 to 40% too narrow, by our tests, and can be under half the real one."]}, "run_times": {"this_property": ["r²SCAN single point, 2 runs (12 atoms): 10 s (32 k-points) and 27 s (135 k-points) on 4 vCPUs (Intel Xeon).", "r²SCAN single point with band energies (12 atoms, 80 k-points, bands at 110 k-points): 14 s on 16 vCPUs (AMD EPYC).", "r²SCAN single point with band energies (12 atoms, 80 k-points, bands at 5 k-points): 21 s on 4 vCPUs (AMD EPYC).", "r²SCAN+SOC single point with band energies (12 atoms, 45 k-points, with a search for the band edges over many further k-points): 12 s on 16 vCPUs (AMD EPYC).", "Together these used 11 vCPU-minutes."]}}